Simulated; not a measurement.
{"reaction": "TiCl2(OiPr)2 → TiCl2(OiPr) + OiPr", "what": "Loss of OiPr from dichlorodiisopropoxotitanium as a radical, in the gas", "ligands": {"OiPr": "isopropoxo"}, "about": "Each species is calculated as one uncharged molecule in vacuum, in its lowest form found, whatever its form in a real solid, liquid or vapour. Molecules are chosen to fill series, and some have never been made.", "series": ["Loss of OiPr from MCl2(OiPr)2 as a radical, in the gas", "Loss of X from TiCl2X2 as a radical, in the gas", "Loss of OiPr from Ti(OiPr)2Z2 as a radical, in the gas", "Loss of OiPr from Ti(OiPr)ₙCl₄₋ₙ as a radical, in the gas"], "method": {"program": "Our DFT code, in Gaussian basis sets, with all electrons and scalar relativity (X2C).", "structures": "Shapes, conformers and spins were searched with the learned potential OrbMol-v2. The lowest few of each spin were then relaxed in PBE0-D3(BJ), which also gave the harmonic vibrations. That used x2c-TZVPPall on C and H, and the energies' basis on other atoms.", "energies": "Single points on those structures, each with a search for lower electronic states, in x2c-TZVPPall (quadruple zeta from K on) with added diffuse functions, and with no counterpoise correction. Open shells are unrestricted, and so is a singlet where that lowers it. Each species has the spin that is lowest in ωB97M-V, which is the main method. ωB97M(2) is a double hybrid. Its second-order term can fail badly for a partly filled d shell, above all in the first row.", "CCSD(T)": "On restricted Hartree–Fock orbitals, in x2c-TZVPPall, plus MP2's change on going to x2c-QZVPPall with added diffuse functions. Hf to Hg instead have cc-pwCVTZ-PP and cc-pwCVQZ-PP, with core potentials. The valence is correlated, with any shells just under it, and the rest is frozen. It isn't extrapolated to a complete basis.", "ωB97M-V in PySCF": "A repeat in a second code, PySCF, on the same structures, in def2-TZVPPD, which has core potentials beyond Kr and otherwise no relativity.", "thermal_terms": "An ideal gas at 1 bar, of rigid rotors with PBE0-D3(BJ)'s unscaled harmonic vibrations. The entropy of modes under about 100 cm⁻¹ is damped by Grimme's formula. Only one conformer counts, so entropies and free energies of floppy molecules are rough. All the methods share these terms, and the spin–orbit shift.", "charges_and_bond_orders": "Intrinsic charges and spin populations come from our DFT code's own form of intrinsic atomic orbitals, and bond orders are Wiberg–Mayer indices in similar orbitals.", "spin_orbit_coupling": "Only degenerate radicals' first-order lowering is counted, from their PBE0 orbitals, or for a free atom from our DFT code's built-in PBE atom."}, "check_against_measurements": "This reaction counts as unchecked, as the check had too few cases like it. On 30 measured transition metals' bond enthalpies (nearly all to F, Cl or methyl, and none of them to Zr or Hf), ωB97M-V is off by a mean of 18 kJ/mol (4.8%), and passes the marks that were set beforehand.", "check_of_the_search": "Of 139 random reactions that were searched again, with 2.5 times the effort and other random starts, 0 of 263 species and 2 of 32 saddles came out over 4 kJ/mol lower. The largest fall in a barrier was 41 kJ/mol (13%). The reaction enthalpies moved by a mean of 0.1 kJ/mol (0.04%). That leaves out 1 whose repeat hadn't ended.", "doubts": ["Some of these results are doubtful; see the notes after them."], "products_less_reactants": {"enthalpy_at_298_K_kJ_per_mol": {"ωB97M-V": 382.1, "PBE0-D3(BJ)": 386.4, "r²SCAN-D4": 410.3, "ωB97M(2)": 412.2, "CCSD(T)": 419.9, "ωB97M-V in PySCF": 376.2}, "agreement": "The 6 values agree on its sign. They span 44 kJ/mol, or 11% of ωB97M-V's.", "its_parts_kJ_per_mol": {"ωB97M-V electronic energy": 393.5, "spin–orbit shift": 0.0, "PBE0-D3(BJ) zero-point energy": -12.1, "heating to 298 K": 0.8}, "PBE0-D3(BJ)_entropy_at_298_K_J_per_mol_K": 200, "ωB97M-V_Gibbs_energy_at_1_bar_kJ_per_mol": {"298 K": 323, "500 K": 280, "700 K": 237}, "D3(BJ)_dispersion's_part_of_PBE0's_value_kJ_per_mol": 19.5}, "the_broken_bond_in_PBE0-D3(BJ)": {"ligand": "OiPr", "distances_Å": {"Ti–O": 1.748}, "bond_order": 1.13, "relaxed_force_constant_N_per_m": 401, "ligand's_intrinsic_charge_e": -0.25, "ligand's_Bader_charge_e": -0.48, "electronic_energy_to_part_the_unrelaxed_fragments_kJ_per_mol": 434, "their_relaxation_afterwards_kJ_per_mol": {"the rest": -31, "the ligand": -5}}, "ceilings_on_the_rate": {"method": "A rough ceiling, as no path was searched: the equilibrium constant, times the rate at which the two products would rejoin if every collision of hard spheres 5 Å across did so, and at most kT/h. A barrier to rejoining, a change of spin or the need to line up makes the real rate lower, perhaps by powers of ten. It's the forward rate alone, in the high-pressure limit, so a small molecule at a reactor's pressure can be far slower, and a surface far faster. The rates aren't checked against measurements, and an error of 10 kJ/mol changes one 8-fold at 300 °C. The methods share their entropies, whose error can be tenfold too, and isn't in the spread.", "200 °C": {"log10_of_the_rate_per_s": {"ωB97M-V": -21.7, "PBE0-D3(BJ)": -22.2, "r²SCAN-D4": -24.8, "ωB97M(2)": -25.0, "CCSD(T)": -25.9}, "spread_across_methods_in_powers_of_ten": 4.2, "in_ωB97M-V": {"set_by": "the products' parting", "ΔH_kJ_per_mol": 381, "log10_of_the_prefactor_of_exp(−ΔH/RT)_per_s": 20.3}}, "300 °C": {"log10_of_the_rate_per_s": {"ωB97M-V": -14.3, "PBE0-D3(BJ)": -14.7, "r²SCAN-D4": -16.9, "ωB97M(2)": -17.1, "CCSD(T)": -17.8}, "spread_across_methods_in_powers_of_ten": 3.4, "in_ωB97M-V": {"set_by": "the products' parting", "ΔH_kJ_per_mol": 380, "log10_of_the_prefactor_of_exp(−ΔH/RT)_per_s": 20.3}}, "400 °C": {"log10_of_the_rate_per_s": {"ωB97M-V": -9.1, "PBE0-D3(BJ)": -9.5, "r²SCAN-D4": -11.3, "ωB97M(2)": -11.5, "CCSD(T)": -12.1}, "spread_across_methods_in_powers_of_ten": 2.9, "in_ωB97M-V": {"set_by": "the products' parting", "ΔH_kJ_per_mol": 378, "log10_of_the_prefactor_of_exp(−ΔH/RT)_per_s": 20.2}}}, "species": [{"species": "TiCl2(OiPr)2", "name": "dichlorodiisopropoxotitanium", "formula": "C6H14Cl2O2Ti", "spin": "singlet", "starts_relaxed": {"by the learned potential": 32, "by DFT, until clearly higher": 3}, "in_PBE0-D3(BJ)": {"bonds_to_the_centre": [{"ligand": "Cl", "count": 2, "distances_Å": {"Ti–Cl": 2.219}, "bond_order": 0.9, "relaxed_force_constant_N_per_m": 224, "ligand's_intrinsic_charge_e": -0.42}, {"ligand": "OiPr", "count": 1, "distances_Å": {"Ti–O": 1.748}, "bond_order": 1.13, "relaxed_force_constant_N_per_m": 401, "ligand's_intrinsic_charge_e": -0.25}, {"ligand": "OiPr", "count": 1, "distances_Å": {"Ti–O": 1.734}, "bond_order": 1.16, "relaxed_force_constant_N_per_m": 472, "ligand's_intrinsic_charge_e": -0.24}], "angles_degrees": {"Cl–Ti–Cl": [112], "Cl–Ti–O": [107, 109, 110], "O–Ti–O": [110]}, "centre's_charge_e": {"intrinsic": 1.34, "Bader": 2.21}, "dipole_moment_D": 5.22, "highest_filled_level_eV": -8.41, "orbital_gap_eV": 6.42, "zero_point_energy_kJ_per_mol": 524.3, "entropy_at_298_K_J_per_mol_K": 539, "strongest_harmonic_infrared_bands_[cm⁻¹,km/mol]": [[489, 179], [1044, 186], [1069, 128], [1159, 414], [1207, 403]], "atoms_Å": "Ti 0.000 0.000 0.000; Cl 2.189 0.303 -0.198; Cl -1.030 1.850 0.665; C -0.337 -2.731 -2.380; C -1.221 -1.501 -2.366; C -2.629 -1.791 -1.892; O -0.641 -0.511 -1.544; H -0.288 -3.171 -1.382; H -0.737 -3.479 -3.067; H 0.674 -2.474 -2.696; H -1.259 -1.071 -3.373; H -2.609 -2.210 -0.883; H -3.225 -0.878 -1.876; H -3.112 -2.510 -2.555; C 1.145 -3.017 1.961; C -0.181 -2.302 2.113; C -1.373 -3.216 1.920; O -0.246 -1.246 1.181; H 1.973 -2.316 2.067; H 1.213 -3.485 0.977; H 1.243 -3.793 2.722; H -0.236 -1.841 3.105; H -1.333 -3.692 0.938; H -1.372 -3.999 2.679; H -2.305 -2.657 2.001"}}, {"species": "TiCl2(OiPr)", "name": "dichloro(isopropoxo)titanium", "formula": "C3H7Cl2OTi", "spin": "doublet", "⟨S²⟩_in_ωB97M-V": 0.752, "starts_relaxed": {"by the learned potential": 32, "by DFT, until clearly higher": 2}, "in_PBE0-D3(BJ)": {"bonds_to_the_centre": [{"ligand": "Cl", "count": 2, "distances_Å": {"Ti–Cl": 2.222}, "bond_order": 0.88, "relaxed_force_constant_N_per_m": 222, "ligand's_intrinsic_charge_e": -0.47}, {"ligand": "OiPr", "count": 1, "distances_Å": {"Ti–O": 1.744}, "bond_order": 1.15, "relaxed_force_constant_N_per_m": 477, "ligand's_intrinsic_charge_e": -0.27}], "angles_degrees": {"Cl–Ti–Cl": [123], "Cl–Ti–O": [118, 119]}, "centre's_charge_e": {"intrinsic": 1.21, "Bader": 1.85}, "centre's_intrinsic_spin_population": 1.08, "dipole_moment_D": 3.95, "highest_filled_level_eV": -6.75, "orbital_gap_eV": 4.47, "zero_point_energy_kJ_per_mol": 264.3, "entropy_at_298_K_J_per_mol_K": 440, "strongest_harmonic_infrared_bands_[cm⁻¹,km/mol]": [[487, 179], [617, 57], [1070, 144], [1179, 254], [1199, 272]], "atoms_Å": "Ti 0.000 0.000 0.000; Cl 1.506 -0.024 1.633; Cl -2.138 -0.511 0.321; C 2.495 0.515 -2.953; C 0.990 0.672 -2.918; C 0.276 -0.240 -3.892; O 0.525 0.411 -1.612; H 2.877 0.765 -3.944; H 2.970 1.170 -2.223; H 2.772 -0.516 -2.727; H 0.727 1.713 -3.138; H 0.521 -1.284 -3.682; H 0.583 -0.014 -4.915; H -0.804 -0.115 -3.819"}}, {"species": "OiPr", "name": "isopropoxyl radical", "formula": "C3H7O", "smiles": "CC(C)[O]", "spin": "doublet", "⟨S²⟩_in_ωB97M-V": 0.754}], "notes_on_the_results": {"doubts": ["ωB97M-V's reaction energy is 38 kJ/mol below CCSD(T)'s 431 (both electronic), so the main value is unsure."]}, "run_times": ["search over shapes, conformers and spins, with the learned potential OrbMol-v2, 3 runs (11 to 25 atoms): 14 to 225 s each on 4 vCPUs (AMD EPYC).", "PBE0-D3(BJ) relaxations and vibrations, in our DFT code (25 atoms): 380 s on 16 vCPUs (AMD EPYC).", "single points in four functionals, with PBE0's charges and bond orders, in our DFT code (25 atoms): 183 s on 16 vCPUs (AMD EPYC).", "PBE0-D3(BJ) relaxations and vibrations, in our DFT code (14 atoms): 439 s on 8 vCPUs (AMD EPYC).", "single points in four functionals, with PBE0's charges and bond orders, in our DFT code (14 atoms): 219 s on 8 vCPUs (AMD EPYC).", "PBE0-D3(BJ) relaxations and vibrations, in our DFT code (11 atoms): 35 s on 4 vCPUs (AMD EPYC).", "single points in four functionals, with PBE0's charges and bond orders, in our DFT code (11 atoms): 49 s on 4 vCPUs (AMD EPYC).", "CCSD(T) in a triple-zeta basis, and MP2 in a quadruple-zeta one, in our DFT code (25 atoms): 46 s on one H200.", "CCSD(T) in a triple-zeta basis, and MP2 in a quadruple-zeta one, in our DFT code, in which at least one calculation stopped for want of memory (14 atoms): 259 s on 16 vCPUs (AMD EPYC).", "CCSD(T) in a triple-zeta basis, and MP2 in a quadruple-zeta one, in our DFT code (14 atoms): 824 s on 32 vCPUs (AMD EPYC).", "CCSD(T) in a triple-zeta basis, and MP2 in a quadruple-zeta one, in our DFT code (11 atoms): 95 s on 8 vCPUs (AMD EPYC).", "PBE0-D3(BJ) single points of the two unrelaxed fragments, in our DFT code (14 atoms): 19 s on 8 vCPUs (AMD EPYC)."]}